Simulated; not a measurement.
{"material": "amorphous Ge₂₇Te₃₁S₂₂Se₂₀", "family": "selector and phase-change alloys", "design": {"base": "Ge", "second": "Te", "second_percent": 31, "third": "S", "third_percent": 22, "fourth": "Se", "fourth_percent": 20}, "nominal_atomic_percent": {"Ge": 27.0, "S": 22.0, "Se": 20.0, "Te": 31.0}, "method": "A learned potential (a NEP) cooled 6 melts of about 100 atoms (starting temperature 1200 K) at 0.7 K/ps, under 0.3 GPa, and another, PET-MAD, annealed them. r²SCAN+rVV10 then relaxed each glass's atoms and volume at 0 K. The melts were cooled under a load, which was chosen to bring six trial glasses near their measured densities. So fast a quench leaves more disorder than a real glass has, and the composition may really crystallise or unmix. VASP then calculated the cells in r²SCAN+rVV10 at one k-point, without spin. A cell counts as relaxed if no force is over 0.15 eV/Å. A learned potential proposes how the ions follow a strain or a field, and directions in which it slides are pinned. That can leave one cell's modulus a fifth too high. The moduli are Voigt's averages, an upper bound. Neighbours are counted within 0.4 Å of the sum of their covalent radii but not across four-membered rings, and their means are over the atoms. The mean bond length averages each kind of bond's median. The formation energy is from the elements' crystals and molecules, whose runs had their own cutoff and k-meshes, with no correction. The electrons' responses are plain r²SCAN's. The spectrum is of independent electrons on a finer mesh, with the empty bands raised by HSE06's shift. Tauc's line is fitted where α is 100,000 to 400,000 per cm. The index is at 1550 nm, from that spectrum alone. The index leaves out the defects' absorption, below the Tauc gap or under 0.25 eV in r²SCAN. A nearly gapless cell's index can be a fifth from the others'.", "check_against_measurements": {"summary": "Against measurements on chalcogenide films and glasses, this method's mean error, and its root-mean-square error in a change, were: density 3% low and 4% (32 cases, and 1 with no value); Young's modulus 14% low and 20% (32 cases); index 7% high and 11% (18 cases); dielectric constant κ 4% high and 24% (8 cases, and 2 with no value); Tauc gap 22% low and 29% (27 cases). Over amorphous materials of all sorts, they were 1% high and 2% for 50 bond lengths, and 1% high and 13% for 53 coordination numbers. Between like materials the Tauc gap did no better than predicting no change. There were too few cases to judge dielectric constant κ. No formation energy or thermal conductivity was compared.", "properties": {"density": {"bar": "met", "least_change_taken_as_resolved": "10%"}, "Young's modulus": {"bar": "missed, with an error in a change of 20%, against a bar of 13% and 44% for predicting no change", "least_change_taken_as_resolved": "22%"}, "refractive index": {"bar": "missed, with an error in a change of 11%, against a bar of 3.5% and 22% for predicting no change", "least_change_taken_as_resolved": "13%"}, "mean bond length": {"bar": "missed, with an error in a change of 2.7% among films, against a bar of 2% and 22% for predicting no change", "least_change_taken_as_resolved": "4%"}, "mean coordination number": {"bar": "missed, with an error in a change of 13% (15% among films), against a bar of 10% and 69% for predicting no change", "least_change_taken_as_resolved": "17%"}}, "failed": {"Tauc gap, between like materials": "an error in a change of 29%, against a bar of 9% and 24% for predicting no change"}}, "remarks": ["Tauc's line is fitted to the cells' mean r²SCAN spectrum of independent electrons, raised by that much, where α is 100,000 to 400,000 cm⁻¹."], "density_g_per_cm3": {"mean": 4.34, "standard_error": 0.026, "cells": 6}, "youngs_modulus_gpa": {"mean": 17.994, "standard_error": 1.162, "cells": 6}, "refractive_index": {"mean": 2.862, "standard_error": 0.052, "cells": 4}, "static_dielectric_constant": {"mean": 11.614, "standard_error": 0.738, "cells": 4}, "tauc_gap_ev": {"mean": 1.165, "standard_error": 0.048, "cells": 4}, "mean_coordination": {"mean": 2.567, "standard_error": 0.011, "cells": 6}, "mean_bond_length_angstrom": {"mean": 2.444, "standard_error": 0.003, "cells": 6}, "formation_energy_ev_per_atom": {"mean": -0.124, "standard_error": 0.002, "cells": 6}, "reuss_lower_bound_on_youngs_modulus_gpa": 16.159, "neighbours": {"Ge": {"Ge": {"number": 0.062, "median_distance_angstrom": 2.533}, "S": {"number": 1.617, "median_distance_angstrom": 2.245}, "Se": {"number": 1.352, "median_distance_angstrom": 2.38}, "Te": {"number": 0.907, "median_distance_angstrom": 2.615}}, "S": {"Ge": {"number": 1.985, "median_distance_angstrom": 2.245}, "Te": {"number": 0.023, "median_distance_angstrom": 2.419}}, "Se": {"Ge": {"number": 1.825, "median_distance_angstrom": 2.38}, "Te": {"number": 0.192, "median_distance_angstrom": 2.561}}, "Te": {"Ge": {"number": 0.79, "median_distance_angstrom": 2.615}, "Se": {"number": 0.124, "median_distance_angstrom": 2.561}, "Te": {"number": 1.194, "median_distance_angstrom": 2.789}}}, "spectrum": {"note": "Near and below the gap it includes the defect states that so fast a quench leaves.", "photon_energy_ev": [0.2, 0.7, 1.2, 1.7, 2.2, 2.7, 3.2, 3.7, 4.2], "epsilon_2": [0.0, 0.051, 0.524, 2.287, 4.612, 6.446, 7.458, 7.035, 6.734]}, "notes_on_the_results": {"remarks": ["HSE06's highest filled and lowest empty levels at Γ, which may be a defect's, lie 0.94, 1.46, 1.16, 1.29 eV apart in the cells. It puts the six levels on each side of the gap 0.47 eV further apart, on average, than r²SCAN does.", "The cells' own indices are 2.847, 2.726, 2.977, 2.891, and those cells' mean density is 4.308 g/cm³."]}, "run_times": ["melt and quench on a learned NEP in LAMMPS, and an anneal on PET-MAD-S 1.6, 6 runs (100 atoms): 1,038 to 1,244 s each on 4 vCPUs (AMD EPYC).", "r²SCAN+rVV10 relaxation in VASP, 6 runs (100 atoms): 604 to 2,771 s each on 16 vCPUs (AMD EPYC).", "r²SCAN response to a field in VASP, 4 runs (100 atoms): 2,696 to 3,938 s each on 16 vCPUs (AMD EPYC).", "r²SCAN+rVV10 force constants in VASP, 4 runs (100 atoms): 595 to 1,125 s each on 16 vCPUs (AMD EPYC).", "r²SCAN+rVV10 elastic constants in VASP, 6 runs (100 atoms): 1,113 to 2,693 s each on 16 vCPUs (AMD EPYC, Intel Xeon).", "HSE06 levels in VASP, 4 runs (100 atoms): 239 to 265 s each on 16 vCPUs (AMD EPYC).", "r²SCAN optical spectrum in VASP, 4 runs (100 atoms): 771 to 1,300 s each on 16 vCPUs (AMD EPYC)."]}